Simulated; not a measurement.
{"formula": "Na4ThMo4O16", "space_group": "I4_1/a", "property": "band gap", "method": {"name": "HSE06, without phonons or spin–orbit coupling, but for the values that name the coupling", "program": "dft"}, "notes": ["The change that spin–orbit coupling makes to the gap is from HSE06 made self-consistent with it.", "Coordinates of k are in the reciprocal axes of the conventional cell."], "structure": {"origin_choice": 2, "cell": {"a": 11.435, "c": 11.807}, "sites": [["Na", "16f", 0.1198, 0.0316, 0.3438], ["Th", "4a", 0, 0.25, 0.125], ["Mo", "16f", 0.0917, 0.0689, 0.8669], ["O", "16f", 0.0399, 0.4088, 0.7975], ["O", "16f", 0.0605, 0.3637, 0.2873], ["O", "16f", 0.0887, 0.4288, 0.06], ["O", "16f", 0.1781, 0.4561, 0.4805]], "relaxed_in": "r²SCAN", "starting_structure": "a calculated one from the Materials Project"}, "values": {"band_gap_eV": 5.42, "gap_type": "direct", "valence_top_at": "Γ", "conduction_bottom_at": "Γ", "least_direct_gap_eV": 5.42, "band_gap_with_spin_orbit_eV": 5.4, "least_direct_gap_with_spin_orbit_eV": 5.4}, "ground_state": {"method": "r²SCAN", "program": "dft", "energy_above_hull_meV_per_atom": 0, "band_gap_eV": 4.35, "band_gap_with_spin_orbit_eV": 4.33, "magnetic_order": "none"}, "notes_on_the_results": {"notes": ["The valence bands are as high at a point near k = (0.21, 0.41, 0), to within 0.01 eV."], "on_the_method": {"known_error": "In our tests on 35 oxides of early transition metals to which it gave over 4 eV, HSE06's gap was always wider than the measured one, mostly an edge of absorption, by 1.0 eV on average."}}, "run_times": {"this_property": ["HSE06 single point with band energies, 2 runs (50 atoms): 32 s (4 k-points, bands at 1 k-point) and 53 s (2×2×2 k-mesh, bands at 2 k-points) on 16 vCPUs (AMD EPYC).", "HSE06+SOC single point with band energies (50 atoms, 4 k-points, bands at 1 k-point): 1.8 min on 32 vCPUs (AMD EPYC).", "Together these used 80 vCPU-minutes."]}}